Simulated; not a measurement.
{"formula": "CdSnP2", "space_group": "I-42d", "property": "vacancy", "of": {"defect": "P vacancy", "charge": 0}, "method": {"name": "r²SCAN+rVV10 supercell, relaxed in a fixed cell", "program": "dft", "known_error": "In 25 pure metals the vacancy's energy was 0.3 eV from the measured one on average and up to 1.1 eV off, and five vacancies other than O's in compounds with a gap were 0.2 to 1.1 eV too low; no alloy or metallic compound was checked, and of magnetic compounds only two oxides, whose O vacancies were 0.3 and 0.9 eV too high."}, "notes": ["It is in a supercell of 64 atoms that repeats every 11.8 Å.", "In the compound the chemical potential of P is at most its element's, and wherever it is lower, the vacancy costs less by as much.", "Only the neutral defect was calculated, though in a crystal with a gap a charged one may cost less.", "The values leave out spin–orbit coupling."], "caution": "The crystal's structure or ground state is in some doubt; see the notes after the results.", "values": {"formation_energy_with_its_atom_put_in_its_element_eV": 1.82, "the_same_with_no_atom_moved_eV": 2.38, "element_as": "black P (space group Cmce; measured enthalpies start from red P or else from white P, which lies higher)", "change_of_net_moment_muB": 1.0}, "structure": {"cell": {"a": 5.911, "c": 11.551}, "sites": [["Cd", "4a", 0, 0, 0], ["Sn", "4b", 0, 0, 0.5], ["P", "8d", 0.2571, 0.25, 0.125]], "relaxed_in": "r²SCAN+rVV10", "starting_structure": "a calculated one from the Materials Project"}, "ground_state": {"method": "r²SCAN+rVV10", "program": "dft", "energy_above_hull_meV_per_atom": 0, "magnetic_order": "none"}, "notes_on_the_results": {"notes": ["Relaxing moves the nearest atoms: 2 Sn by 0.36 Å inwards on average; 2 Cd by 0.30 Å outwards on average. The only distance that shortens by 0.4 Å or more, to under 3.6 Å, is Sn–Sn, from 4.13 to 3.59 Å.", "The crystal's gap in r²SCAN+rVV10 is 0.81 eV, and the vacancy leaves 1.0 electrons in it, about 0.2 eV above the valence band, and 1.0 empty states in it, about 0.6 eV above the valence band (from 0.1 to 0.8 eV in this cell).", "A learned potential (PET-OMat) gave DFT its first guess, and found no other low minimum by pushing the atoms around this vacancy. From the undistorted crystal, DFT reached the same energy.", "The remaining notes are on the crystal's structure and ground state.", "At its size, the gap in r²SCAN+rVV10 is typically 20 to 40% too narrow, by our tests, and can be under half the real one."]}, "run_times": {"this_property": ["The learned potential PET-OMat, relaxations of a supercell with a vacancy (63 atoms, 1 defect position): 34 s on 16 vCPUs (AMD EPYC).", "r²SCAN+rVV10 relaxation in a fixed cell, 5 runs (9 k-points): from 5.5 min (64 atoms, 4 steps) to 11 min (63 atoms, spin-polarised, 3 steps) on 16 vCPUs, summing to 44 min.", "r²SCAN+rVV10 single point, 6 runs (63 atoms, spin-polarised): from 2.7 min (9 k-points) to 12 min (32 k-points) on 16 vCPUs, summing to 27 min.", "r²SCAN+rVV10 single point (8 atoms, 72 k-points): 8 s on 4 vCPUs (AMD EPYC).", "Together these used 19 vCPU-hours.", "Its runs, timed or not, include those on the perfect crystal, but not any shared ones behind its element's energy."]}}